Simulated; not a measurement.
{"formula": "Sr2CaBiN", "space_group": "P4/mmm", "property": "orbital make-up of the electronic states", "method": {"name": "r²SCAN+rVV10, with Löwdin's projections of the states", "program": "our DFT code", "known_error": "In our tests on 61 crystals, our DFT code and VASP agreed within 0.05 eV on a centre and 1 point on a share nine times in ten, but another choice of orbitals often changes a share by 10 to 60% of itself, and typically moves a centre by 0.1 eV, or by 0.3 for an early metal's d and 0.7 for a metal's p."}, "notes": ["Our DFT code projects the states on free atoms' orbitals, made orthogonal by Löwdin's method, and our own script averages over energy, so counts and shares are approximate.", "A shell's centre is the mean energy of the middle 80% of its filled states, over all its element's atoms, and its marks are the means around their 10% and 90% points. Its count includes its share of the bonds, so a formally empty shell has one too.", "What a shell has below the lowest energy that is counted, as in the 2s bands of N, O and F, is left out, so its count can be short.", "Energies are from the valence-band top, and states are counted down to −12 eV, or −17 for Bi 6s. A shell may have gaps between its marks, so its centre is a mean and needn't be a level. Weight in a distant band can pull a mark far out, and the centre too.", "The shares of the highest filled and the lowest empty state are means over any states that are degenerate with them. Those within 0.3 eV can differ, since a flatter band nearby can outweigh that state.", "The rest of the states lies in shells that aren't named, such as most elements' outer s, or in no orbital, as between the atoms. Most metals' empty p shells aren't projected on, so their neighbours' counts and shares take in part of that weight.", "The empty d shells of Sr and Ca are projected on for the shares, and not for the counts.", "The d shells of Sr and Ca are wide enough to take in part of the neighbours' states, so their weight in the filled states can be too high.", "These states are calculated without spin–orbit coupling, which would split Bi 6p, and could mix or swap the make-up of the band edges.", "The remaining notes are on the crystal's structure and ground state.", "The ground state's two gaps alone don't show whether spin–orbit coupling has inverted the bands.", "Without spin–orbit coupling, the gap in r²SCAN+rVV10 of a compound of Pb, Bi or Po can be far wider than the real one, as it is in PbTe and Bi₂Te₃.", "With spin–orbit coupling a gap in r²SCAN+rVV10 is usually too narrow, unless the bands are inverted, so it needn't be nearer the real one than the gap without."], "structure": {"cell": {"a": 5.196, "c": 4.903}, "sites": [["Sr", "2e", 0, 0.5, 0.5], ["Ca", "1a", 0, 0, 0], ["Bi", "1c", 0.5, 0.5, 0], ["N", "1b", 0, 0, 0.5]], "relaxed_in": "r²SCAN+rVV10", "starting_structure": "a calculated one from the Alexandria database"}, "values": {"filled_shells": {"Bi 6s": {"electrons_per_atom": 1.8, "centre_eV": -10.35, "lower_mark_eV": -10.5, "upper_mark_eV": -10.3}, "Bi 6p": {"electrons_per_atom": 4.9, "centre_eV": -1.85, "lower_mark_eV": -2.8, "upper_mark_eV": -1.2}, "N 2p": {"electrons_per_atom": 4.9, "centre_eV": -1.39, "lower_mark_eV": -2.5, "upper_mark_eV": -0.7}}, "shares_within_0.3_eV_of_the_valence_band_top_percent": {"N 2p": 64, "Bi 6p": 23, "Sr 4d": 7, "Ca 3d": 3, "the rest": 4}, "shares_within_0.3_eV_of_the_conduction_band_bottom_percent": {"Sr 4d": 60, "Ca 3d": 13, "Bi 6s": 4, "Bi 6p": 3, "N 2p": 2, "the rest": 18}, "shares_of_the_highest_filled_state_percent": {"N 2p": 71, "Bi 6p": 26, "the rest": 4}, "shares_of_the_lowest_empty_state_percent": {"Sr 4d": 67, "Ca 3d": 7, "Bi 6s": 5, "the rest": 21}}, "ground_state": {"method": "r²SCAN+rVV10", "program": "our DFT code", "energy_above_hull_meV_per_atom": 16, "magnetic_order": "none"}, "run_times": {"this_property": ["Our DFT code, r²SCAN+rVV10 single point with density of states, 2 runs (5 atoms, 6×6×6 k-mesh, 1,452-point k-mesh for the density of states): 9 to 10 s each on 16 vCPUs (AMD EPYC).", "Of these, the runs added for the analysis of the shells (methods run: r²SCAN+rVV10) used 2.7 vCPU-minutes.", "Of these, the runs added for the analysis of the band edges (methods run: r²SCAN+rVV10) used 2.4 vCPU-minutes.", "A calculation may also rest on runs that weren't added for it."]}}